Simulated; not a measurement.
{"formula": "NbCoSn", "space_group": "F-43m", "property": "quasiparticle band gap", "method": {"name": "G₀W₀ from r²SCAN with the DFT code's correction for the incomplete basis, without phonons or spin–orbit coupling, but for the values that name the coupling", "program": "The DFT code, with the basis correction from", "known_error": "In our tests on 9 compounds of Fe, Co or Ni, G₀W₀ from r²SCAN with the basis correction and the self-energy's diagonal alone missed 9 measured band gaps by 0.3 eV on average (by 35% in the median) and by 0.4 at worst, and was too wide in 8 and too narrow in 1. Spin–orbit coupling was included in 7 of those tests."}, "notes": ["If the gap lies between d levels of Co, it is among the least sure in GW, and can change by over 0.5 eV with the functional that GW starts from.", "For the gap with spin–orbit coupling, each band edge is moved as the coupling moves it in r²SCAN.", "Coordinates of k are in the reciprocal axes of the conventional cell."], "caution": "The crystal's structure or ground state is in some doubt; see the notes after the results.", "structure": {"cell": {"a": 5.93}, "sites": [["Nb", "4a", 0, 0, 0], ["Co", "4c", 0.25, 0.25, 0.25], ["Sn", "4b", 0.5, 0.5, 0.5]], "relaxed_in": "r²SCAN", "starting_structure": "a calculated one from the Materials Project"}, "values": {"band_gap_eV": 1.14, "gap_type": "indirect", "valence_top_at": "L", "conduction_bottom_at": "X", "least_direct_gap_eV": 1.61, "least_direct_gap_at": "near k = (1, 0.25, 0)", "numerical_error_eV": 0.27, "quasiparticle_weight_at_valence_top": 0.69, "quasiparticle_weight_at_conduction_bottom": null, "gap_between_the_same_states_in_r²SCAN_eV": null, "gap_between_the_same_states_with_bare_exchange_eV": null, "band_gap_with_spin_orbit_eV": 1.14, "least_direct_gap_with_spin_orbit_eV": 1.57}, "ground_state": {"method": "r²SCAN", "program": "dft", "energy_above_hull_meV_per_atom": 0, "band_gap_eV": 1.17, "band_gap_with_spin_orbit_eV": 1.14, "magnetic_order": "none"}, "notes_on_the_results": {"notes": ["On 343 k-points, with the screening and the empty bands cut off at 100 eV, G₀W₀'s gap is an unconverged 0.88 eV at the final edges' k-points. Extrapolating the mesh, from 128 and 343 points, changes that by 0.00 eV. The DFT code's own correction for the incomplete basis, taken from two further runs on that finer mesh, one without it and one with it and with the program's own choice of bands and screening cutoff, changes it by +0.26 eV. An edge lies between the mesh's points, where the correction is interpolated. The numerical error is about ±0.27 eV, mostly from the basis. The basis's share of that error isn't measured for this crystal, but is taken as 40% of the correction, and at least 0.25 eV.", "The correction brings another state to the conduction bottom, at a k-point that only the coarser mesh has, so its change is estimated from like states. Its weight Z and the gaps between the same states aren't given.", "The compact d levels of Co converge very slowly with the basis in GW, so where they form a band edge, the gap rests on the DFT code's correction for that basis, and may be off by a few tenths of an eV. Its accuracy isn't established for Co, where the error may be larger.", "As is usual, this G₀W₀ takes only the self-energy's diagonal, and linearises the quasiparticle equation. The weights Z are from the runs without the basis correction.", "The DFT code gives the quasiparticle levels and their correction for the basis, and our own scripts extrapolate them in k-points and interpolate them onto a denser mesh of k-points.", "The remaining notes are on the crystal's structure and ground state.", "Learned potentials relaxed some other structures of this formula and put them higher, and DFT didn't calculate them, so one may still be lower."]}, "run_times": {"this_property": ["G₀W₀@r²SCAN quasiparticle energies with their ground state, 2 runs (3 atoms, 140 bands, 100 eV screening cutoff): 8 s (128 k-points) and 37 s (7×7×7 k-mesh) on 4 vCPUs (Intel Xeon).", "r²SCAN single point with band energies (3 atoms, 6×6×6 k-mesh, bands at 19 k-points): 5 s on 4 vCPUs (AMD EPYC).", "G₀W₀@r²SCAN quasiparticle energies without the basis correction, with their ground state (3 atoms, 7×7×7 k-mesh, 140 bands, 100 eV screening cutoff): 23 s on 4 vCPUs (Intel Xeon).", "G₀W₀@r²SCAN quasiparticle energies with the basis correction, with their ground state (3 atoms, 7×7×7 k-mesh, 108 bands, 100 eV screening cutoff): 42 s on 4 vCPUs (Intel Xeon).", "r²SCAN+SOC single point with band energies (3 atoms, 6×6×6 k-mesh, with a search for the band edges over many further k-points): 6 s on 4 vCPUs (Intel Xeon).", "Together these used 8.1 vCPU-minutes."]}}